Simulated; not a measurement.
{"material": "MoB on BP(001)", "family": "metallic compounds on III–V and II–VI semiconductors", "design": {"semiconductor": "BP", "face": "(001)", "contact": "MoB"}, "name": "MoB on BP(001)", "semiconductor": "BP", "semiconductor_face": "(001)", "contact": "MoB", "contact_structure": "relaxed from COD 9008953", "contact_space_group": "I4_1/amd", "spin": "none, so any magnetic order is left out", "terminating_element": null, "segregated_element": null, "method": "Periodic cells of alternating semiconductor and contact, each with two interfaces and its own orientation of the contact, which takes the strain. The learned potential PET-MAD chose each cell's endings and arrangement. Our DFT code then relaxed all but the semiconductor's middle in r²SCAN (PAW, 480 eV). A barrier joins r²SCAN's Fermi level to the bulk's HSE06 band edges through the electrostatic potential in that middle, with spin–orbit coupling in the valence edge. It and the interface energy are means of the cell's two interfaces. The interface energy is against the bulk semiconductor and the strained contact, whose strain energy is the learned potential's, at the chemical potentials given, which are in the middle of any range that is left free, and against the pure element for any added atoms. That with no reservoir has each cell at the potentials that favour it least, of those that the two crystals allow. A relaxation has settled once its forces are under 0.12 eV/Å and the next step promises under 0.03 eV, or once they are under 0.35 eV/Å and two steps have gained under 0.03 eV.", "check_against_measurements": {"summary": "This method failed its comparison with measurements on such contacts. Against 47 published barriers of cleanly laid contacts on III–V crystals, nearly all pure metals and two on an antimony-covered face, it was 0.30 eV off (root mean square), and 0.19 eV too low on average. The difference between two contacts on one crystal was 0.22 eV off, which is worse than the 0.17 eV of predicting none, though the difference between two semiconductors under one metal did beat that. These compounds, the ordered alloys and interface energies are unchecked. So these values are this method's, and aren't known to be a real contact's.", "properties": {}}, "notes": ["with one cell, the barrier is that of the arrangement found, and another search could give a different one", "every interface is clean and at 0 K; the search lets the outer 3 to 4 Å of each crystal mix, which for a reactive metal can take up most or all of the contact, as that may be only 11 Å thick", "the search is short and can miss the lowest arrangement, and the barriers have no image lowering or band bending", "the k-mesh is shifted to leave out the zone's centre, so states at a band's very edge aren't sampled; a negative barrier means that the Fermi level lies in the band, and its size is rough", "VASP supplied the band edges' small steps from the k-mesh to the true extrema, and the spin–orbit shift"], "caution": "Some of these results are doubtful; see the notes after them.", "electron_barrier_eV": 1.59, "hole_barrier_eV": 0.35, "hse06_band_gap_eV": 1.95, "interface_energy_J_per_m2": 0.98, "interface_energy_with_no_reservoir_J_per_m2": 1.35, "values_are": "means over the cells", "cells_without_a_result": 0, "barrier_standard_error_eV": 0.14, "barrier_standard_error_is": "from the 0.14 eV by which such a contact's cells usually scatter", "chemical_potentials_against_the_elements_eV": {"B": -0.48, "P": -0.48, "Mo": -0.57}, "cells": [{"contact_face": "(001)", "contact_strains_percent": [2.9, 2.9], "area_angstrom2": 41.1, "formula": "B68Mo32P40", "electron_barrier_eV": 1.59, "hole_barrier_eV": 0.35, "interface_energy_J_per_m2": 0.98, "k_mesh": [4, 4, 1], "largest_force_eV_per_angstrom": 0.062, "relaxation_settled": true, "thickest_mixed_layer_angstrom": 0.0, "contact_atoms": 64, "contact_atoms_over_3.6_angstrom_from_the_semiconductors": 48, "structure_from_the_learned_potential": {"lattice_angstrom": [[6.409, 0.0, 0.0], [0.0, 6.409, 0.0], [-1.613, -1.616, 39.146]], "species": ["Mo", "Mo", "Mo", "Mo", "B", "B", "B", "B", "B", "B", "B", "B", "Mo", "Mo", "Mo", "Mo", "P", "P", "P", "P", "B", "B", "B", "B", "P", "P", "P", "P", "B", "B", "B", "B", "P", "P", "P", "P", "B", "B", "B", "B", "P", "P", "P", "P", "B", "B", "B", "B", "P", "P", "P", "P", "B", "B", "B", "B", "P", "P", "P", "P", "B", "B", "B", "B", "P", "P", "P", "P", "B", "B", "B", "B", "P", "P", "P", "P", "B", "B", "B", "B", "P", "P", "P", "P", "B", "B", "B", "B", "P", "P", "P", "P", "Mo", "Mo", "Mo", "Mo", "B", "B", "B", "B", "B", "B", "B", "B", "Mo", "Mo", "Mo", "Mo", "Mo", "Mo", "Mo", "Mo", "B", "B", "B", "B", "B", "B", "B", "B", "Mo", "Mo", "Mo", "Mo", "Mo", "Mo", "Mo", "Mo", "B", "B", "B", "B", "B", "B", "B", "B", "Mo", "Mo", "Mo", "Mo"], "cartesian_positions_angstrom": [[0.008, 1.605, -14.529], [3.213, 1.605, -14.529], [0.008, 4.809, -14.529], [3.213, 4.809, -14.529], [4.815, 0.002, -13.85], [1.61, 3.206, -13.85], [1.61, 0.002, -13.85], [4.815, 3.206, -13.85], [0.006, 6.41, -12.845], [0.006, 3.206, -12.845], [3.211, 6.41, -12.845], [3.211, 3.206, -12.845], [1.611, 1.606, -12.126], [4.815, 4.811, -12.126], [4.815, 1.606, -12.126], [1.611, 4.811, -12.126], [4.811, 3.208, -10.228], [1.606, 6.412, -10.228], [1.607, 3.207, -10.228], [4.81, 6.412, -10.228], [6.412, 3.205, -9.091], [3.207, 3.205, -9.091], [3.207, 6.41, -9.09], [6.412, 6.41, -9.091], [3.208, 4.807, -7.947], [6.411, 4.807, -7.947], [3.207, 1.602, -7.947], [6.412, 1.602, -7.947], [1.605, 1.604, -6.807], [4.809, 4.808, -6.806], [4.809, 1.604, -6.807], [1.605, 4.808, -6.808], [1.604, 0.002, -5.674], [1.604, 3.206, -5.674], [4.809, 0.002, -5.673], [4.808, 3.206, -5.673], [3.206, 3.205, -4.534], [3.206, 0.0, -4.534], [6.411, 3.205, -4.534], [6.411, 0.0, -4.534], [3.205, 4.807, -3.399], [3.205, 1.602, -3.399], [6.409, 4.807, -3.399], [6.409, 1.602, -3.399], [4.807, 1.602, -2.266], [4.807, 4.807, -2.266], [1.602, 1.602, -2.266], [1.602, 4.807, -2.266], [4.807, 3.205, -1.133], [4.807, 0.0, -1.133], [1.602, 3.205, -1.133], [1.602, 0.0, -1.133], [0.0, 0.0, 0.0], [0.0, 3.205, 0.0], [3.205, 0.0, 0.0], [3.205, 3.205, 0.0], [0.0, 1.602, 1.133], [0.0, 4.807, 1.133], [3.205, 1.602, 1.133], [3.205, 4.807, 1.133], [1.602, 4.807, 2.266], [1.602, 1.602, 2.266], [4.807, 4.807, 2.266], [4.807, 1.602, 2.266], [1.602, 0.0, 3.399], [1.602, 3.205, 3.399], [4.807, 0.0, 3.399], [4.807, 3.205, 3.399], [3.204, 3.205, 4.535], [3.205, -0.0, 4.535], [0.0, 3.205, 4.534], [-0.0, -0.001, 4.534], [3.204, 4.807, 5.672], [3.204, 1.602, 5.672], [-0.001, 4.806, 5.672], [-0.001, 1.602, 5.671], [4.807, 4.806, 6.807], [1.602, 1.601, 6.805], [4.806, 1.601, 6.806], [1.601, 4.806, 6.806], [4.806, 3.203, 7.945], [4.806, 6.408, 7.945], [1.602, 6.408, 7.945], [1.601, 3.203, 7.945], [3.203, 6.408, 9.088], [6.408, 6.408, 9.088], [3.203, 3.203, 9.087], [6.408, 3.204, 9.087], [3.201, 1.6, 10.225], [6.406, 4.805, 10.225], [6.405, 1.601, 10.224], [3.201, 4.805, 10.225], [1.598, 1.596, 12.125], [4.802, 4.8, 12.125], [4.803, 1.596, 12.125], [1.598, 4.8, 12.125], [6.402, 6.402, 12.842], [3.198, 6.402, 12.842], [6.402, 3.197, 12.842], [3.198, 3.197, 12.842], [6.404, 1.594, 13.847], [3.199, 4.798, 13.847], [3.199, 1.594, 13.847], [6.404, 4.798, 13.847], [4.802, 3.196, 14.528], [1.597, 6.4, 14.528], [1.597, 3.196, 14.528], [4.802, 6.4, 14.528], [3.201, 4.799, 16.304], [3.201, 1.594, 16.304], [6.405, 4.799, 16.304], [6.405, 1.594, 16.304], [1.597, 3.195, 16.98], [1.597, 6.4, 16.98], [4.802, 3.195, 16.98], [4.802, 6.4, 16.98], [3.2, 3.196, 18.009], [3.2, 6.401, 18.009], [6.405, 3.196, 18.009], [6.405, 6.401, 18.009], [1.598, 4.8, 18.69], [1.598, 1.595, 18.69], [4.803, 4.8, 18.69], [4.803, 1.595, 18.69], [3.202, 3.195, 20.455], [3.202, 6.4, 20.455], [6.407, 3.195, 20.455], [6.407, 6.4, 20.455], [1.598, 4.796, 21.136], [1.598, 1.592, 21.136], [4.803, 4.796, 21.136], [4.803, 1.592, 21.136], [1.599, 3.194, 22.165], [1.599, 6.398, 22.165], [4.804, 3.194, 22.165], [4.804, 6.398, 22.165], [3.202, 4.797, 22.84], [3.202, 1.592, 22.84], [6.407, 4.797, 22.84], [6.407, 1.592, 22.84]]}, "structure_relaxed_in_r2scan": {"lattice_angstrom": [[6.409, 0.0, 0.0], [0.0, 6.409, 0.0], [-1.611, -1.612, 39.197]], "species": ["Mo", "Mo", "Mo", "Mo", "B", "B", "B", "B", "B", "B", "B", "B", "Mo", "Mo", "Mo", "Mo", "P", "P", "P", "P", "B", "B", "B", "B", "P", "P", "P", "P", "B", "B", "B", "B", "P", "P", "P", "P", "B", "B", "B", "B", "P", "P", "P", "P", "B", "B", "B", "B", "P", "P", "P", "P", "B", "B", "B", "B", "P", "P", "P", "P", "B", "B", "B", "B", "P", "P", "P", "P", "B", "B", "B", "B", "P", "P", "P", "P", "B", "B", "B", "B", "P", "P", "P", "P", "B", "B", "B", "B", "P", "P", "P", "P", "Mo", "Mo", "Mo", "Mo", "B", "B", "B", "B", "B", "B", "B", "B", "Mo", "Mo", "Mo", "Mo", "Mo", "Mo", "Mo", "Mo", "B", "B", "B", "B", "B", "B", "B", "B", "Mo", "Mo", "Mo", "Mo", "Mo", "Mo", "Mo", "Mo", "B", "B", "B", "B", "B", "B", "B", "B", "Mo", "Mo", "Mo", "Mo"], "cartesian_positions_angstrom": [[0.005, 1.604, -14.542], [3.21, 1.604, -14.542], [0.005, 4.808, -14.542], [3.21, 4.808, -14.542], [4.812, 0.001, -13.85], [1.608, 3.206, -13.85], [1.608, 0.001, -13.85], [4.812, 3.206, -13.85], [0.005, 6.41, -12.839], [0.005, 3.206, -12.839], [3.21, 6.41, -12.839], [3.21, 3.206, -12.839], [1.607, 1.604, -12.134], [4.812, 4.809, -12.134], [4.812, 1.604, -12.134], [1.607, 4.809, -12.134], [4.811, 3.206, -10.219], [1.605, 6.411, -10.219], [1.606, 3.206, -10.219], [4.81, 6.411, -10.219], [6.413, 3.206, -9.091], [3.208, 3.206, -9.091], [3.208, 6.41, -9.091], [6.412, 6.41, -9.091], [3.207, 4.808, -7.948], [6.412, 4.808, -7.947], [3.207, 1.603, -7.947], [6.412, 1.603, -7.947], [1.605, 1.603, -6.809], [4.809, 4.808, -6.81], [4.809, 1.603, -6.81], [1.605, 4.808, -6.809], [1.604, 0.001, -5.673], [1.604, 3.205, -5.673], [4.808, 0.0, -5.674], [4.809, 3.205, -5.674], [3.206, 3.205, -4.536], [3.206, 0.0, -4.536], [6.411, 3.205, -4.536], [6.41, 0.0, -4.536], [3.205, 4.807, -3.399], [3.205, 1.602, -3.399], [6.409, 4.807, -3.399], [6.409, 1.602, -3.399], [4.807, 1.602, -2.266], [4.807, 4.807, -2.266], [1.602, 1.602, -2.266], [1.602, 4.807, -2.266], [4.807, 3.205, -1.133], [4.807, 0.0, -1.133], [1.602, 3.205, -1.133], [1.602, 0.0, -1.133], [0.0, 0.0, 0.0], [0.0, 3.205, 0.0], [3.205, 0.0, 0.0], [3.205, 3.205, 0.0], [0.0, 1.602, 1.133], [0.0, 4.807, 1.133], [3.205, 1.602, 1.133], [3.205, 4.807, 1.133], [1.602, 4.807, 2.266], [1.602, 1.602, 2.266], [4.807, 4.807, 2.266], [4.807, 1.602, 2.266], [1.602, 0.0, 3.399], [1.602, 3.205, 3.399], [4.807, 0.0, 3.399], [4.807, 3.205, 3.399], [3.204, 3.204, 4.534], [3.204, -0.001, 4.534], [-0.0, 3.204, 4.534], [-0.0, -0.001, 4.535], [3.204, 4.806, 5.672], [3.204, 1.601, 5.67], [0.0, 4.806, 5.672], [0.0, 1.602, 5.671], [4.806, 4.806, 6.806], [1.602, 1.601, 6.806], [4.806, 1.601, 6.805], [1.602, 4.806, 6.807], [4.806, 3.202, 7.942], [4.806, 6.408, 7.943], [1.601, 6.408, 7.943], [1.601, 3.203, 7.943], [3.204, 6.407, 9.085], [6.408, 6.407, 9.086], [3.204, 3.202, 9.085], [6.408, 3.203, 9.086], [3.203, 1.6, 10.212], [6.408, 4.805, 10.212], [6.407, 1.6, 10.212], [3.203, 4.804, 10.212], [1.6, 1.597, 12.124], [4.804, 4.801, 12.124], [4.804, 1.597, 12.124], [1.6, 4.801, 12.124], [6.406, 6.403, 12.828], [3.202, 6.403, 12.828], [6.406, 3.198, 12.828], [3.202, 3.198, 12.828], [6.406, 1.596, 13.838], [3.202, 4.8, 13.838], [3.202, 1.596, 13.838], [6.406, 4.8, 13.838], [4.804, 3.198, 14.529], [1.599, 6.402, 14.529], [1.599, 3.198, 14.529], [4.804, 6.402, 14.529], [3.201, 4.799, 16.302], [3.201, 1.594, 16.302], [6.406, 4.799, 16.302], [6.406, 1.594, 16.302], [1.599, 3.197, 16.996], [1.599, 6.401, 16.996], [4.804, 3.197, 16.996], [4.804, 6.401, 16.996], [3.202, 3.197, 18.012], [3.202, 6.401, 18.012], [6.406, 3.197, 18.012], [6.406, 6.401, 18.012], [1.6, 4.798, 18.708], [1.6, 1.594, 18.708], [4.804, 4.798, 18.708], [4.804, 1.594, 18.708], [3.201, 3.197, 20.471], [3.201, 6.401, 20.471], [6.405, 3.197, 20.471], [6.405, 6.401, 20.471], [1.599, 4.799, 21.167], [1.599, 1.594, 21.167], [4.804, 4.799, 21.167], [4.804, 1.594, 21.167], [1.599, 3.196, 22.184], [1.599, 6.401, 22.184], [4.804, 3.196, 22.184], [4.804, 6.401, 22.184], [3.201, 4.798, 22.878], [3.201, 1.594, 22.878], [6.406, 4.798, 22.878], [6.406, 1.594, 22.878]]}}], "notes_on_the_results": {"notes": ["at hole barriers under 0.37 eV the Fermi level is inside r²SCAN's own valence band, whose holes may hold the barrier up", "the search could add or remove atoms at the chemical potentials given, as if from a reservoir, and the interface energy includes what that gained; had the two crystals been their only source, with pure elements left over, the same cells would give 1.35 J/m², or less if those elements reacted in turn"]}, "run_times": ["structure search with the learned potential PET-MAD, 2 runs (140 to 178 atoms): 661 to 910 s each on 16 vCPUs (AMD EPYC).", "r²SCAN relaxation in our DFT code (140 atoms): 187 s on 16 vCPUs (Intel Xeon).", "r²SCAN single point in our DFT code (140 atoms): 171 s on 16 vCPUs (AMD EPYC)."]}